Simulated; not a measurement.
{"formula": "Sc6Ir5Sn", "space_group": "Immm", "property": "relaxed structure and formation energy", "method": {"name": "r²SCAN", "program": "our DFT code", "known_error": "On alloys and other crystals with few anions or none in our tests, it missed measured formation enthalpies by 0.05 eV per atom and volumes by 1.5% on average. Its competing phases and elements may have used any of our builds. Put on one zero, their energies agreed within 0.13 meV per atom in nine of ten, but about one magnetic run in fifty ended in another state."}, "notes": ["A learned potential took the relaxation's first steps, and DFT finished it. No distortion of lower symmetry was looked for, except any that an order of spins or orbitals brings, so the crystal may be unstable against one.", "The values with spin–orbit coupling rest on a further run, with no atom moved. All the others leave it out. In our tests on six compounds, our DFT code and VASP differed by 0.01 eV per atom on average in the coupling's effect on the formation energy.", "The hull is built from a list of measured and predicted phases of these elements, in the same method. Most of those were relaxed by a learned potential and then loosely by DFT, which in a few left the potential's cell as it was.", "In our tests the cohesive energies of 22 transition metals missed by 0.4 eV per atom on average, and a compound carries its elements' errors in proportion.", "The states at the Fermi level are averaged over about 0.1 eV.", "A label such as Sc1 counts that element's sites, in the structure's order.", "The formation energy is relative to hcp Sc (ferromagnetic in r²SCAN, unlike the real metal; the moments lower that metal by about 40 meV per Sc atom), fcc Ir and grey Sn.", "Our list of phases has no other structure of this formula, so none was compared.", "r²SCAN puts grey tin, the reference for Sn, about 0.1 eV per atom too far below white tin, the metal (against the real difference in Mehl et al., arXiv:2010.07168). So a metal's formation energy can be about 0.1 eV too high for each Sn atom, as our fit to measured intermetallics also finds, with a wide scatter. That changes its energy above the hull only where elemental Sn is a competing phase."], "structure": {"cell": {"a": 4.613, "b": 6.55, "c": 13.862}, "sites": [["Sc", "4g", 0, 0.2343, 0], ["Sc", "8l", 0, 0.2572, 0.3277], ["Ir", "2b", 0, 0.5, 0.5], ["Ir", "4i", 0, 0, 0.1673], ["Ir", "4j", 0.5, 0, 0.3355], ["Sn", "2c", 0.5, 0.5, 0]], "relaxed_in": "r²SCAN", "before_relaxation": {"source": "a calculated one from the Alexandria database", "space_group": "Immm", "cell": {"a": 4.54, "b": 6.851, "c": 13.651}, "sites": [["Sc", "4g", 0, 0.2316, 0], ["Sc", "8l", 0, 0.2591, 0.3276], ["Ir", "2b", 0, 0.5, 0.5], ["Ir", "4i", 0, 0, 0.1686], ["Ir", "4j", 0.5, 0, 0.3368], ["Sn", "2c", 0.5, 0.5, 0]]}}, "values": {"formation_energy_eV_per_atom": -0.975, "energy_above_hull_meV_per_atom": 76, "cohesive_energy_eV_per_atom": 6.23, "band_gap_eV": 0.0, "states_at_fermi_level_per_eV_per_atom": 0.4, "unenhanced_sommerfeld_coefficient_mJ_per_K2_per_mol_of_atoms": 0.95, "density_g_per_cm3": 10.7, "volume_Å3_per_atom": 17.45, "magnetic_order": "none", "formation_energy_with_spin_orbit_eV_per_atom": -0.958, "band_gap_with_spin_orbit_eV": 0.0, "states_at_fermi_level_with_spin_orbit_per_eV_per_atom": 0.41, "dimensions_of_bonding": 3, "is_polar": false, "nearest_neighbours_Å": {"Sc–Ir": 2.77, "Sc–Sn": 2.89}, "neighbours": {"Sc1": "6 Ir (2 at 2.77, 2 at 2.78 and 2 at 2.87 Å), 2 Sn at 2.89 Å and 6 Sc (1 at 3.07, 4 at 3.32 and 1 at 3.48 Å)", "Sc2": "7 Ir at 2.77 to 2.87 Å, 1 Sn at 2.92 Å and 6 Sc at 3.16 to 3.37 Å", "Ir1": "8 Sc (4 at 2.77 and 4 at 2.87 Å), 4 Ir at 3.27 Å and 2 Sn at 3.27 Å", "Ir2": "8 Sc (2 at 2.78, 2 at 2.79 and 4 at 2.80 Å) and 6 Ir (2 at 3.27 and 4 at 3.28 Å)", "Ir3": "8 Sc (2 at 2.77, 4 at 2.86 and 2 at 2.87 Å), 2 Sn at 3.24 Å and 4 Ir at 3.28 Å", "Sn": "8 Sc (4 at 2.89 and 4 at 2.92 Å) and 6 Ir (4 at 3.24 and 2 at 3.27 Å)"}, "lowest_mixture_of_other_formulas": [{"formula": "ScIr", "space_group": "Pm-3m", "share_of_atoms": 0.796, "formation_energy_eV_per_atom": -1.122, "structure_is_from": "the Materials Project"}, {"formula": "Sc6Sn5", "space_group": "Ibam", "share_of_atoms": 0.102, "formation_energy_eV_per_atom": -0.729, "structure_is_from": "the Materials Project"}, {"formula": "Sc5Ir2Sn4", "space_group": "Pbam", "share_of_atoms": 0.102, "formation_energy_eV_per_atom": -0.81, "structure_is_by_analogy": true}], "energy_above_that_mixture_meV_per_atom": 76}, "notes_on_the_results": {"notes": ["No lower state came from starting with parallel spins. The first, coarse run had moments, which died in the relaxation."]}, "run_times": {"relaxation_and_ground_state": ["The learned potential PET-MAD, first guess at the structure, which DFT may not use (12 atoms): 10 s on 4 vCPUs (Intel Xeon).", "Our DFT code, r²SCAN single point, 4 runs (12 atoms): from 11 s (160 k-points, light settings) to 28 s (160 k-points, spin-polarised, light settings) on 4 vCPUs (AMD EPYC), summing to 68 s.", "Our DFT code, r²SCAN single point (12 atoms, 432 k-points): 9 s on 16 vCPUs (AMD EPYC).", "Our DFT code, r²SCAN relaxation, 3 runs (12 atoms): from 17 s (432 k-points, 5 steps) to 2.0 min (200 k-points, spin-polarised, 11 steps) on 16 vCPUs, summing to 3.1 min.", "Our DFT code, r²SCAN single point with band energies (12 atoms, 192 k-points, bands at 175 k-points): 35 s on 16 vCPUs (Intel Xeon).", "Our DFT code, r²SCAN single point with density of states (12 atoms, 135 k-points, 1,080-point k-mesh for the density of states): 25 s on 16 vCPUs (Intel Xeon).", "Our DFT code, r²SCAN+SOC single point with density of states (12 atoms, 135 k-points, 1,080-point k-mesh for the density of states): 40 s on 16 vCPUs (Intel Xeon).", "Together these used 84 vCPU-minutes."]}}